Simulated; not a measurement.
{"series": "Permittivity and gap: rutile TiO₂ with 2 Al for Ti and 1 O vacancy in 16 formula units, in the lowest arrangement found, as a (hkl) film at −1% biaxial strain", "what_changes": "the film's plane", "about": "These values are gathered from the members' own records, and the series may have further members that aren't given here. A pair of members is compared in the methods that have both. The methods disagree on it if two put it in opposite orders, each by more than any stated margin, and it's otherwise too close to tell if one is within that margin. Signs are counted likewise. A percentage is null where the mean size is within the margin. Agreement between methods doesn't show that they're right.", "quantities": [{"quantity": "1000 over the static permittivity normal to the film", "methods_and_checks": ["DFT in VASP at 0 K, in small ordered cells, from structures that the learned potential PET-MAD proposed. Each functional has its own relaxations. A ferroelectric cell's permittivity is that of one frozen domain. So a dopant or strain that makes it more polar can lower it here, and yet raise it at room temperature, by bringing the Curie point nearer. No such permittivity has a check against measurements. Of the checks against measurements that bear on such cells, r²SCAN+rVV10 passed 1 and missed 4, as the members' records say. It missed the check of changes with doping and alloying. A doped cell is one arrangement in one shape of cell, either of which can decide the sign of a change. Undoped rutile TiO₂ is much too soft here. Its permittivity in r²SCAN+rVV10 is about 270 along a and 440 along c, against a measured 90 and 167 at room temperature, and 115 and 251 at 4 K (Samara and Peercy). So it probably turns polar too readily with strain or dopants. In PBEsol even the stress-free crystal distorts, by its vibration at (½, ½, ¼), which the real one doesn't."], "members": [{"note": "By formal charges, its ions' shifts give a polarisation in µC/cm² of 7.6 in r²SCAN+rVV10, 8.7 in PBEsol and 7.7 in the LDA. Its own record lists a doubt.", "r²SCAN+rVV10": 2.3, "PBEsol": 1.4, "LDA": 3.3}, {"note": "By formal charges, its ions' shifts give a polarisation in µC/cm² of 7.7 in r²SCAN+rVV10, 7.9 in PBEsol and 7.9 in the LDA. Its own record lists a doubt.", "r²SCAN+rVV10": 11.6, "LDA": 13.2}, {"note": "By formal charges, its ions' shifts give a polarisation in µC/cm² of 7.6 in r²SCAN+rVV10, 8.4 in PBEsol and 7.8 in the LDA. Its own record lists a doubt.", "r²SCAN+rVV10": 3.3, "PBEsol": 0.3, "LDA": 4.3}, {"note": "By formal charges, its ions' shifts give a polarisation in µC/cm² of 4.9 in r²SCAN+rVV10, 3 in PBEsol and 6.3 in the LDA. Its own record lists a doubt."}]}, {"quantity": "1000 over the mean static permittivity", "methods_and_checks": ["DFT in VASP at 0 K, in small ordered cells, from structures that the learned potential PET-MAD proposed. Each functional has its own relaxations. A ferroelectric cell's permittivity is that of one frozen domain. So a dopant or strain that makes it more polar can lower it here, and yet raise it at room temperature, by bringing the Curie point nearer. No such permittivity has a check against measurements. Of the checks against measurements that bear on such cells, r²SCAN+rVV10 passed 1 and missed 4, as the members' records say. It missed the check of changes with doping and alloying. A doped cell is one arrangement in one shape of cell, either of which can decide the sign of a change. Undoped rutile TiO₂ is much too soft here. Its permittivity in r²SCAN+rVV10 is about 270 along a and 440 along c, against a measured 90 and 167 at room temperature, and 115 and 251 at 4 K (Samara and Peercy). So it probably turns polar too readily with strain or dopants. In PBEsol even the stress-free crystal distorts, by its vibration at (½, ½, ¼), which the real one doesn't."], "members": [{"note": "By formal charges, its ions' shifts give a polarisation in µC/cm² of 7.6 in r²SCAN+rVV10, 8.7 in PBEsol and 7.7 in the LDA. Its own record lists a doubt.", "r²SCAN+rVV10": 5.1, "PBEsol": 3.2, "LDA": 6.7}, {"note": "By formal charges, its ions' shifts give a polarisation in µC/cm² of 7.7 in r²SCAN+rVV10, 7.9 in PBEsol and 7.9 in the LDA. Its own record lists a doubt.", "r²SCAN+rVV10": 7.1, "PBEsol": 1.5, "LDA": 8.3}, {"note": "By formal charges, its ions' shifts give a polarisation in µC/cm² of 7.6 in r²SCAN+rVV10, 8.4 in PBEsol and 7.8 in the LDA. Its own record lists a doubt.", "r²SCAN+rVV10": 5.8, "PBEsol": 0.7, "LDA": 7.2}, {"note": "By formal charges, its ions' shifts give a polarisation in µC/cm² of 4.9 in r²SCAN+rVV10, 3 in PBEsol and 6.3 in the LDA. Its own record lists a doubt."}]}, {"quantity": "the permittivity between fields of ±1 MV/cm normal to the film", "methods_and_checks": ["DFT in VASP at 0 K, in small ordered cells, from structures that the learned potential PET-MAD proposed. Each functional has its own relaxations. Of the checks against measurements that bear on such cells, r²SCAN+rVV10 passed none and missed 1, as the members' records say. A doped cell is one arrangement in one shape of cell, either of which can decide the sign of a change."], "members": [{"note": "The field switches it in PBEsol. Its own record lists a doubt.", "r²SCAN+rVV10": 202.0, "PBEsol": 259.0, "LDA": 190.0}, {"note": "Its own record lists a doubt.", "r²SCAN+rVV10": 80.1, "PBEsol": 102.0, "LDA": 72.4}, {"note": "The field switches it in PBEsol. Its own record lists a doubt.", "r²SCAN+rVV10": 174.0, "PBEsol": 226.0}, {"note": "The field switches it in r²SCAN+rVV10 and PBEsol. Its own record lists a doubt."}]}, {"quantity": "the gap, in eV", "methods_and_checks": ["DFT in VASP at 0 K, in small ordered cells, from structures that the learned potential PET-MAD proposed. Each functional has its own relaxations, but for the hybrids and any G₀W₀, which are on the r²SCAN+rVV10 structures. Of the checks against measurements that bear on such cells, HSE06 passed 1 and missed none, as the members' records say. A doped cell is one arrangement in one shape of cell, either of which can decide the sign of a change."], "members": [{"note": "Its own record lists a doubt.", "r²SCAN+rVV10": 2.32, "PBEsol": 1.97, "LDA": 1.94, "HSE06": 3.53, "dielectric-dependent hybrid": 3.31}, {"note": "Its own record lists a doubt.", "r²SCAN+rVV10": 2.34, "PBEsol": 1.97, "LDA": 1.95, "HSE06": 3.53, "dielectric-dependent hybrid": 3.33}, {"note": "Its own record lists a doubt.", "r²SCAN+rVV10": 2.32, "PBEsol": 1.96, "LDA": 1.93, "HSE06": 3.52, "dielectric-dependent hybrid": 3.31}, {"note": "Its own record lists a doubt.", "r²SCAN+rVV10": 2.35, "PBEsol": 2.0, "LDA": 1.93, "HSE06": 3.54, "dielectric-dependent hybrid": 3.36}]}]}